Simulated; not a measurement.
{"guest": "Pd", "face": "Cu(111)", "about": "Pd in place of Cu, from the face inwards. That bears on whether it gathers at the face of a growing film of Cu, or is buried in it.", "method": "Plane-wave PAW DFT in VASP 6.6.1, with its usual datasets at 450 eV. rev-vdW-DF2 made the structures, from the proposals of the learned potential PET-MAD. RPBE, BEEF-vdW and r²SCAN+rVV10 are single points on those, with all lengths scaled to each one's own lattice. The face is an ideal one, in a small cell with no other defect, and energies are electronic unless they say otherwise. The slab is Cu54, 10.4 Å thick with its lowest 18 atoms held, in a cell of 0.51 nm² by 23.9 Å. Its k-mesh is 3×3 for structures and 7×7 for energies, which are extrapolated from a Gaussian smearing of 0.2 eV, and have a dipole correction. The slab's runs have no spin, and each state was tested for a magnet from one start in rev-vdW-DF2. Against rev-vdW-DF2's, lengths are +2.0% in RPBE, +1.6% in BEEF-vdW, -1.0% in r²SCAN+rVV10. The guest is counted from solid Pd, and the atom that it replaces from solid Cu.", "search": "One Cu atom was replaced in each of 3 of its planes. At each site, PET-MAD relaxed 32 starts up to 1.5 Å off the site, and DFT the lowest one or two that stayed within 2.4 Å of it and left the other atoms on theirs. Any structure in which whole planes of the film had slid was set aside, even if lower, since these values are for the unfaulted film. The guest may be lower between the atoms, on top of the face, or where a neighbour has filled the site, none of which is sought here, and nor is any barrier.", "known_errors": ["Our check against measurements, mostly quoted ones, had only lone atoms in pure metals, with no halogen and only two on a lattice site. It added the interstitials' zero-point energies. For the deepest H's energy against the enthalpy of solution in the bulk, in 14 cases (H), rev-vdW-DF2 was off by a mean 0.11 eV (24% of their mean size), and by 21% in the changes between them, which met our mark. The first figure is 42% in RPBE, 52% in BEEF-vdW and 23% in r²SCAN+rVV10. For the face's state against the deepest, beside the enthalpy of segregation, in 15 cases (C, S, Si and H), rev-vdW-DF2 was off by a mean 0.29 eV (23% of their mean size), and by 56% in the changes between them, which missed our mark. The first figure is 25% in RPBE, 25% in BEEF-vdW and 30% in r²SCAN+rVV10. Those on a lattice site were off by 0.70 eV (50%) and 0.75 eV (79%), against measurements that we had marked beforehand as weak.", "In random samples, the differences between a case's states and tops moved by a mean 0.01 eV (1% of their mean size) and at most 0.10 eV, in 174 cases, with two more k-points each way in rev-vdW-DF2. Lone atoms' formation energies then moved by a mean 0.01 eV (1% of their mean size) and at most 0.14 eV, in 171 cases. The Bader charges' grid wasn't tested.", "Our DFT code, a second code with its own datasets, differed on the energies between states and tops by a mean 0.02 eV (1% of their mean size) and at most 0.14 eV, in 122 cases, and in r²SCAN+rVV10 by a mean 0.02 eV (1% of their mean size) and at most 0.15 eV, in 122 cases. It didn't repeat the formation energies.", "On lattice sites, a larger slab moved those differences in rev-vdW-DF2 by a mean 0.11 eV (13% of their mean size) and at most 0.53 eV, in 18 cases, and the formation energies by a mean 0.09 eV (5% of their mean size) and at most 0.59 eV, in 20 cases.", "Between the atoms, a larger slab moved those differences in rev-vdW-DF2 by a mean 0.08 eV (4% of their mean size) and at most 0.37 eV, in 9 cases, and the formation energies by a mean 0.05 eV (4% of their mean size) and at most 0.20 eV, in 9 cases.", "With three times the starts, on the same potential, 1 of 119 states and 1 of 15 tops were new or over 0.05 eV lower."], "sites": [{"site_under_the_outermost_atoms_Å": 0.0, "the_guest_lies": "in the site", "formation_energy_eV": {"rev-vdW-DF2": -0.48, "RPBE": -0.55, "BEEF-vdW": -0.51, "r²SCAN+rVV10": -0.55, "range": "0.07 eV, 13% of their mean size", "signs": "agree"}, "energy_over_that_at_4.1_Å_eV": {"rev-vdW-DF2": -0.06, "RPBE": -0.1, "BEEF-vdW": -0.08, "r²SCAN+rVV10": -0.13, "range": "0.07 eV, of values near zero", "signs": "agree"}, "in_rev-vdW-DF2": {"move_off_the_site_Å": 0.09, "height_over_the_clean_face's_outermost_atoms_Å": 0.09, "nearest_neighbours_Å": {"Cu": [2.58, 2.58, 2.58, 2.58, 2.58, 2.58, 2.61, 2.61, 2.61]}, "bader_charge_e": -0.36, "largest_move_of_a_film_atom_Å": 0.04, "it_and_its_neighbours_Å": "Pd 0.00 0.00 0.09; Cu 2.58 0.00 0.01; Cu 1.29 2.23 0.01; Cu 1.29 -2.23 0.01; Cu -1.29 2.23 0.01; Cu -1.29 -2.23 0.01; Cu -2.58 0.00 0.01; Cu 0.00 -1.47 -2.07; Cu -1.28 0.74 -2.07; Cu 1.28 0.74 -2.07"}}, {"site_under_the_outermost_atoms_Å": 2.1, "the_guest_lies": "in the site", "formation_energy_eV": {"rev-vdW-DF2": -0.35, "RPBE": -0.38, "BEEF-vdW": -0.37, "r²SCAN+rVV10": -0.33, "range": "0.05 eV, 14% of their mean size", "signs": "agree"}, "energy_over_that_at_4.1_Å_eV": {"rev-vdW-DF2": 0.08, "RPBE": 0.07, "BEEF-vdW": 0.06, "r²SCAN+rVV10": 0.09, "range": "0.03 eV, of values near zero", "signs": "agree"}, "in_rev-vdW-DF2": {"move_off_the_site_Å": 0.02, "height_over_the_clean_face's_outermost_atoms_Å": -2.04, "nearest_neighbours_Å": {"Cu": [2.58, 2.58, 2.58, 2.58, 2.58, 2.58, 2.58, 2.58, 2.58, 2.59, 2.59, 2.59]}, "bader_charge_e": -0.36, "largest_move_of_a_film_atom_Å": 0.07, "it_and_its_neighbours_Å": "Pd 0.00 0.00 -2.04; Cu 1.29 -2.23 -2.05; Cu -1.29 -2.23 -2.05; Cu 1.29 2.24 -2.05; Cu 2.58 0.00 -2.05; Cu -1.29 2.24 -2.05; Cu -2.58 0.00 -2.05; Cu 0.00 1.50 0.06; Cu 1.30 -0.75 0.06; Cu -1.30 -0.75 0.06; Cu 0.00 -1.49 -4.17; Cu 1.29 0.74 -4.17; Cu -1.29 0.74 -4.17"}}, {"site_under_the_outermost_atoms_Å": 4.1, "the_guest_lies": "in the site", "formation_energy_eV": {"rev-vdW-DF2": -0.42, "RPBE": -0.45, "BEEF-vdW": -0.43, "r²SCAN+rVV10": -0.42, "range": "0.03 eV, 7% of their mean size", "signs": "agree"}, "in_rev-vdW-DF2": {"move_off_the_site_Å": 0.02, "height_over_the_clean_face's_outermost_atoms_Å": -4.13, "nearest_neighbours_Å": {"Cu": [2.58, 2.58, 2.58, 2.58, 2.58, 2.58, 2.59, 2.59, 2.59, 2.6, 2.6, 2.6]}, "bader_charge_e": -0.38, "largest_move_of_a_film_atom_Å": 0.06, "it_and_its_neighbours_Å": "Pd 0.00 0.00 -4.13; Cu 1.29 -2.23 -4.13; Cu -2.58 0.00 -4.13; Cu -1.29 -2.23 -4.13; Cu -1.29 2.24 -4.13; Cu 2.58 0.00 -4.13; Cu 1.29 2.24 -4.13; Cu -1.29 -0.74 -2.00; Cu 1.29 -0.74 -2.00; Cu 0.00 1.49 -2.00; Cu 0.00 -1.49 -6.25; Cu -1.29 0.74 -6.25; Cu 1.29 0.74 -6.25"}}], "run_times": ["rev-vdW-DF2 single points on a crystal at several volumes in VASP, 2 runs (1 atoms): 374 to 406 s each on 16 vCPUs (AMD EPYC).", "RPBE single points on a crystal at several volumes in VASP, 2 runs (1 atoms): 24 to 25 s each on 16 vCPUs (AMD EPYC).", "BEEF-vdW single points on a crystal at several volumes in VASP, 2 runs (1 atoms): 225 to 333 s each on 16 vCPUs (AMD EPYC, Intel Xeon).", "r²SCAN+rVV10 single points on a crystal at several volumes in VASP, 2 runs (1 atoms): 81 to 84 s each on 16 vCPUs (AMD EPYC).", "a search with the learned potential PET-MAD, 4 runs (54 atoms): 34 to 63 s each on 16 vCPUs (AMD EPYC, Intel Xeon).", "rev-vdW-DF2 relaxation of a slab in VASP, with the learned potential PET-MAD choosing the steps, 5 runs (54 atoms): 520 to 666 s each on 16 vCPUs (AMD EPYC, Intel Xeon).", "rev-vdW-DF2 single point on a slab in VASP, with Bader's charges by critic2, 4 runs (54 atoms): 702 to 1,213 s each on 16 vCPUs (AMD EPYC).", "RPBE, BEEF-vdW and r²SCAN+rVV10 single points on a slab in VASP, 4 runs (54 atoms): 5,410 to 8,053 s each on 16 vCPUs (AMD EPYC, Intel Xeon).", "rev-vdW-DF2 test for spin in VASP, 4 runs (54 atoms): 854 to 1,331 s each on 16 vCPUs (AMD EPYC)."]}